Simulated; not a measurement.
{"title": "Ligand's substitution by a radical, on hydroxylated α-Al₂O₃(0001), with 15.3 bridging OH per nm²: first AlMe₃ monomer binds at O–H and loses Me as CH₄; and in this step the radical OH replaces the grafted group's Me, which leaves as a radical", "sort": "ligand's substitution by a radical", "process": "Steps of this sort occur in a plasma's half-cycle of atomic layer deposition. These molecules and this surface are one of many combinations that were calculated for comparison, and need not be a working process.", "equation": "O–AlMe₂* + OH → O–AlMe(OH)* + Me", "notation": "A star marks what is bound to the surface. The atoms before a grafted atom count the surface's hydrogens that its ligands have taken, and it may be bonded to more. Me is methyl.", "surface": "hydroxylated α-Al₂O₃(0001), with 15.3 bridging OH per nm², carrying the product of O–H* + AlMe₃ → O–AlMe₂* + CH₄. Its Al atom is bonded to one O and one OH of the face's own", "molecules": ["AlMe₃, trimethylaluminium (TMA)", "OH, hydroxyl radical"], "series": [{"series": "on several surfaces: first AlMe₃ monomer binds at X–H and loses Me as CH₄; and in this step the radical OH replaces the grafted group's Me, which leaves as a radical", "what_changes": "the surface", "here": "hydroxylated α-Al₂O₃(0001), with 15.3 bridging OH per nm²"}, {"series": "on hydroxylated α-Al₂O₃(0001), with 15.3 bridging OH per nm²: first AlL₃ binds at O–H and loses L as HL; and in this step the radical OH replaces the grafted group's L, which leaves as a radical", "what_changes": "the ligand L", "here": "Me"}, {"series": "on hydroxylated α-Al₂O₃(0001), with 15.3 bridging OH per nm²: first a precursor of Al binds at O–H and loses Me as CH₄; and in this step the radical OH replaces the grafted group's Me, which leaves as a radical", "what_changes": "the rest of the precursor", "here": "AlMe₃ monomer"}, {"series": "on hydroxylated α-Al₂O₃(0001), with 15.3 bridging OH per nm²: first AlMe₃ monomer binds at O–H and loses Me as CH₄; and in this step the radical R replaces the grafted group's Me, which leaves as a radical", "what_changes": "the radical R", "here": "OH"}], "method": {"slab": "The slab was cut from the bulk crystal, with 4 Al–O₃–Al layers, of which the lowest is held. Each outer Al was replaced by three H. Its back is bare and relaxed. The cell has r²SCAN+rVV10's own lattice constants. For this record DFT relaxed all but the 35 held atoms of the slab's 162 (Al₅₀C₂H₂₆O₈₄), in a periodic cell of 12.58 by 12.58 Å at 120° (1.37 nm²) that is 22.5 Å high. Any DFT that went into making the slab beforehand, as for its lattice constants, was done in our DFT code, another plane-wave PAW code.", "dft": "Plane-wave PAW DFT in VASP 6.6.1, with a cutoff of 500 eV, the Γ point alone, Gaussian smearing of 0.01 eV and a dipole correction. Each gas is one molecule in a box, at the same cutoff. The PAW datasets are VASP's Al, C_GW_new, H_GW and O_GW_new, whose projectors are applied in real space on slabs. Structures were converged on r²SCAN+rVV10's own forces, to 0.03 eV/Å unless a doubt says otherwise, by our optimiser, in which a learned potential only chooses the next point. Each energy is then a single point from a fresh start, with its total moment held at a whole number. Where a closed shell on a slab had orbitals that polarise easily, or a narrow gap, a start with opposed moments was tried too, and a triplet if that won, if the gap was narrow or, in r²SCAN+rVV10, if one atom had filled and empty levels close together. A molecule with a small gap was tried at other total moments. Other methods began from r²SCAN+rVV10's moments, and on a slab kept an open shell's total. The lowest state is given, and that search can miss a lower one. The values in HSE06-D3(BJ), rev-vdW-DF2 and RPBE are such single points on r²SCAN+rVV10's structures, and not those methods' own minima or saddles. RPBE has no dispersion term, so can put a state that dispersion binds, as it does a large adsorbed molecule, far too high. Short launches in RPBE start each run, seed its spins, and print the charges of r²SCAN+rVV10's orbitals, which they then hold still. Their energies and forces, of which VASP can warn, aren't used.", "search": "Paths were searched with the potential PET-MAD (PET-MAD-S 1.6, learned from r²SCAN without spin), with D3(BJ) added. From 2 choices of reacting atoms it relaxed 224 poses with the bonds half made, tried to climb from 32 of them to saddles, and drove the bonds from 20 other starts, and found 12 paths, repeats included. 2 of the lowest paths were then tried in DFT. The record gives one that runs downhill from the gas if there is one, and otherwise the lowest, preferring those without side reactions. A lower path, or another reaction altogether, may exist. Any barrier between the gas and the path's start wasn't searched for in DFT.", "zero_point_terms": "They are harmonic, from the vibrations of 14 atoms at and around the reacting bonds, with all the others held. Each is for r²SCAN+rVV10's own states, and needn't suit a method whose value is between others. DFT's are from central differences of 0.03 Å, which soften the turning of an X–H, so that a free H₂'s or HF's reads up to about 200i cm⁻¹. "}, "known_errors": ["This sort of step hasn't been checked against measurements. Where 17 of our saddles' energies from the gas were set against experiments, mostly for small molecules on silicon and metals, r²SCAN+rVV10 was off by 0.38 eV on average (70% of their mean size), and too low in 16. On the same structures the error was 0.30 eV (55%) in rev-vdW-DF2, 0.28 eV (51%) in RPBE. These checks, and any counts of repeated searches, are from calculations in our DFT code, another code. On our DFT code's structures for 81 cases, VASP's barriers and energies differed from that code's by a mean 0.016 eV in r²SCAN+rVV10 (1.4% of their mean size), by 0.009 eV or less in HSE06-D3(BJ) and RPBE (under 1%), and by 0.031 eV in rev-vdW-DF2 (3%). In the 38 quickest of 64 cases that were repeated whole, r²SCAN+rVV10's values differed by a median 0.013 eV (1%). But three of those searches ended with another path or site, and had values up to fourfold, or 1.5 eV, apart.", "In 97 random steps of this kind, searched with one potential, a second search with twice the tries found a path more than 0.1 eV lower, or one with no barrier, in 16, where barriers averaged 0.9 eV. Three slower ones hadn't ended, and neither search can find a mechanism that wasn't among its routes.", "In our DFT code, a finer k-mesh moved barriers and reaction energies by under 0.01 eV on average (under 1%), and by 0.17 eV at most.", "Energies are electronic ones, extrapolated to no smearing, with no zero-point, thermal or entropy terms and no spin–orbit coupling. They hold for this slab and coverage, and the slab's size wasn't varied for this case."], "doubts": ["Some of these results are doubtful; see the notes after them."], "reacting_bonds": {"site_and_mechanism": "at the grafted Al", "bonds_to_form": ["Al154–O163"], "bonds_to_break": ["Al154–C155"]}, "outcome": "No saddle was found, and the barrier is unknown. The path that ran downhill began 0.42 eV above the reactants apart, and the way there wasn't calculated.", "values": [{"quantity": "barrier", "definition": "No saddle was found, in r²SCAN+rVV10. The other methods didn't test that.", "eV": null}, {"quantity": "reaction energy", "definition": "The energy of the products apart less that of the reactants apart. It's negative where the step releases energy. The surface after was relaxed from this path's end, and may not be in its lowest form.", "eV": {"r²SCAN+rVV10": -2.34, "HSE06-D3(BJ)": -2.13, "rev-vdW-DF2": -2.3, "RPBE": -2.23}, "agreement": "The slab's 3 methods with dispersion agree on the sign, and span 0.21 eV, or 9% of r²SCAN+rVV10's value. RPBE, without dispersion, has the same sign as r²SCAN+rVV10.", "zero_point_term_to_add_eV": {"r²SCAN+rVV10": -0.02}}, {"quantity": "reaction energy to the lowest product found", "definition": "The same equation's energy, to the lowest product of a separate search over sites and conformers, which a learned potential proposed and DFT relaxed. No path to that product was calculated. This case's series take this value. Its route or site, before it relaxed: at the grafted Al. In it Al154 is bonded to O163, O114, O128 and C155; O163 is bonded to H164 and Al154.", "eV": {"r²SCAN+rVV10": -2.39, "HSE06-D3(BJ)": -2.19, "rev-vdW-DF2": -2.35, "RPBE": -2.29}, "agreement": "The slab's 3 methods with dispersion agree on the sign, and span 0.20 eV, or 8% of r²SCAN+rVV10's value. RPBE, without dispersion, has the same sign as r²SCAN+rVV10."}, {"quantity": "reaction energy before anything leaves", "definition": "The energy of the path's end less that of the reactants apart.", "eV": {"r²SCAN+rVV10": -2.62, "HSE06-D3(BJ)": -2.42, "rev-vdW-DF2": -2.56, "RPBE": -2.16}, "agreement": "The slab's 3 methods with dispersion agree on the sign, and span 0.20 eV, or 8% of r²SCAN+rVV10's value. RPBE, without dispersion, has the same sign as r²SCAN+rVV10.", "zero_point_term_to_add_eV": {"r²SCAN+rVV10": 0.04}}, {"quantity": "desorption energy of what leaves", "definition": "The energy of the products apart less that of the path's end. It includes the surface's relaxation afterwards, and no barrier to it was searched for.", "eV": {"r²SCAN+rVV10": 0.28, "HSE06-D3(BJ)": 0.28, "rev-vdW-DF2": 0.26, "RPBE": -0.07}, "agreement": "The slab's 3 methods with dispersion agree on the sign, and span 0.02 eV, or 7% of r²SCAN+rVV10's value. RPBE, without dispersion, has the opposite sign to r²SCAN+rVV10.", "zero_point_term_to_add_eV": {"r²SCAN+rVV10": -0.06}}], "notes": ["DFT's first path began at +0.42 eV from the reactants apart in r²SCAN+rVV10, had no saddle, and left the barrier unknown. It then tried the proposed paths that have saddles. That gave a path whose saddles and end reach +0.70 eV, and whose last energy, with any further reactions, is +1.01 eV. It was less sound or not clearly better, so this record gives the first. The first's last energy is -2.34 eV.", "HSE06-D3(BJ)'s exact exchange is on VASP's coarser grid (PRECFOCK = Fast). "], "states": {"about": "All of these are r²SCAN+rVV10's, unless a key names another method. An atom's number is its place in the cell, and a bonded neighbour is any atom within about 1.3 times the sum of the covalent radii, which at a saddle can be a mere contact. Energies count from the surface before the step, with any arriving gas far away. Stiff vibrations are the harmonic ones above 1300 cm⁻¹, of the atoms around the reacting bonds alone. An atom's moment is that within its Voronoi cell. A slab's gap and edges are those of the whole thin slab at its k-points, surface states and underside included, so they aren't the material's own. Where a molecule has no bound empty level, its LUMO is a state of its box. The dipole is the whole cell's, and is positive where its positive end is on top. Bader's charges are from VASP's smooth valence density, in basins that critic2 found, and in tests lay up to 0.23 e from those of our DFT code (about 6% of Si's, and 10% of H's). ", "in_order": [{"state": "the surface before the step", "is": "a minimum", "lengths_Å": {"Al154–C155": 1.99}, "bonded_neighbours_Å": {"Al154": "O114 1.78, O128 1.89, C155 1.99, C159 2.01", "C155": "H158 1.10, H157 1.10, H156 1.10, Al154 1.99"}, "bader_charges_e": {"Al154": 2.38, "C155": -0.62}, "gap_eV": {"r²SCAN+rVV10": 4.99, "HSE06-D3(BJ)": 5.52}, "band_edges_from_the_vacuum_eV": {"r²SCAN+rVV10": {"highest_filled": -5.93, "lowest_empty": -0.94}, "HSE06-D3(BJ)": {"highest_filled": -6.52, "lowest_empty": -0.99}}, "dipole_e_Å": 0.42}, {"state": "the arriving gas", "is": "a molecule of HO", "stiff_vibrations_per_cm": [3693], "bonded_neighbours_Å": {"O163": "H164 0.97"}, "bader_charges_e": {"O163": -0.61}, "moments_muB": {"molecule": 1.0, "O163": 0.95}, "homo_lumo_gap_eV": {"r²SCAN+rVV10": 2.33, "HSE06-D3(BJ)": 4.09}}, {"state": "the path's start", "is": "no minimum, but the point from which DFT's free relaxation began, as the potential's search placed it", "energy_eV": 0.42, "lengths_Å": {"Al154–O163": 4.7, "Al154–C155": 1.99}, "other_bonds_since_the_reactants": "O133–Al154 formed, and Al105–O133 and O128–Al154 parted"}, {"state": "the path's end", "is": "a minimum", "energy_eV": -2.62, "lengths_Å": {"Al154–O163": 1.75, "Al154–C155": 3.55}, "bonded_neighbours_Å": {"Al154": "O163 1.75, O114 1.77, O128 1.86, C159 1.99", "C155": "H158 1.08, H156 1.08, H157 1.08", "O163": "H164 0.96, Al154 1.75"}, "bader_charges_e": {"Al154": 2.43, "C155": -0.14, "O163": -1.47}, "moments_muB": {"cell": 1.0, "C155": 0.69}, "gap_eV": {"r²SCAN+rVV10": 3.37, "HSE06-D3(BJ)": 4.16}, "dipole_e_Å": 0.64}, {"state": "the surface after the step", "is": "a minimum", "lengths_Å": {"Al154–O163": 1.75}, "stiff_vibrations_per_cm": [1449, 1463, 2986, 3054, 3064, 3180, 3899], "bonded_neighbours_Å": {"Al154": "O163 1.75, O114 1.77, O128 1.86, C159 1.99", "O163": "H164 0.96, Al154 1.75"}, "bader_charges_e": {"Al154": 2.43, "O163": -1.47}, "gap_eV": {"r²SCAN+rVV10": 5.11, "HSE06-D3(BJ)": 5.81}, "band_edges_from_the_vacuum_eV": {"r²SCAN+rVV10": {"highest_filled": -5.86, "lowest_empty": -0.75}, "HSE06-D3(BJ)": {"highest_filled": -6.63, "lowest_empty": -0.82}}, "dipole_e_Å": 0.62}, {"state": "the leaving gas", "is": "a molecule of CH₃", "stiff_vibrations_per_cm": [1392, 1394, 3105, 3289, 3292], "bonded_neighbours_Å": {"C155": "H156 1.08, H157 1.08, H158 1.08"}, "bader_charges_e": {"C155": -0.06}, "moments_muB": {"molecule": 1.0, "C155": 0.73}, "homo_lumo_gap_eV": {"r²SCAN+rVV10": 3.83, "HSE06-D3(BJ)": 4.4}}]}, "structures": {"about": "Positions in Å of the reacting groups and the atoms that hold them, with the vacuum along +z. The slab is periodic in its plane, so two bonded atoms may be printed a cell apart. The minima and saddles are r²SCAN+rVV10's.", "the path's start": "O114 1.58 6.61 12.67; O128 3.19 4.60 12.62; O133 -1.05 6.25 12.78; Al154 0.45 6.43 14.01; C155 0.24 8.00 15.22; H156 -0.76 8.47 15.26; H157 0.97 8.79 14.99; H158 0.46 7.67 16.24; C159 0.56 4.87 15.25; O163 3.22 6.91 17.79; H164 3.77 7.24 18.52", "the path's end": "O114 1.69 6.55 12.68; O128 3.36 4.63 12.81; O133 -1.31 6.19 12.61; Al154 2.46 5.71 14.02; C155 0.65 8.36 15.52; H156 0.02 7.50 15.33; H157 1.49 8.57 14.87; H158 0.47 8.97 16.40; C159 1.31 4.74 15.32; O163 3.72 6.55 14.91; H164 3.61 6.69 15.85"}, "notes_on_the_results": {"doubts": ["One of the potential's lowest adsorbed complexes reacted as DFT relaxed it, by this step or another, so there may be a way with no barrier, or a deeper well before the saddle."]}, "run_times": ["search for the lowest product with the learned potential PET-MAD and D3(BJ), 2 runs (164 to 167 atoms): 674 to 850 s each on 16 vCPUs (AMD EPYC).", "first guesses at the step's saddles with the learned potential PET-MAD and D3(BJ) (167 atoms): 697 s on 16 vCPUs (AMD EPYC).", "relaxations with a learned potential, and not DFT (162 atoms): 49 s on one shared H100.", "checks of the proposed structures with the learned potential PET-MAD and D3(BJ) (167 atoms): 148 s on 8 vCPUs (Intel Xeon).", "r²SCAN+rVV10 relaxation in VASP, with the learned potential PET-MAD choosing the steps (154 atoms): 700 s on 16 vCPUs (AMD EPYC).", "r²SCAN+rVV10 single point in VASP, after a rough start in RPBE, 20 runs (154 to 164 atoms): 253 to 2,487 s each on 32 vCPUs (AMD EPYC, Intel Xeon).", "r²SCAN+rVV10 relaxation of a molecule in VASP, with the learned potential PET-MAD choosing the steps, 7 runs (2 to 13 atoms): 246 to 1,090 s each on 8 vCPUs (AMD EPYC).", "r²SCAN+rVV10 single point of a molecule in VASP, after a rough start in RPBE, 4 runs (2 to 13 atoms): 161 to 271 s each on 8 vCPUs (AMD EPYC).", "r²SCAN+rVV10 relaxation in VASP, with the learned potential PET-MAD choosing the steps, 15 runs (160 to 164 atoms): 362 to 6,979 s each on 32 vCPUs (AMD EPYC, Intel Xeon).", "relaxations with the learned potential PET-MAD and D3(BJ) (162 atoms): 306 s on 16 vCPUs (AMD EPYC).", "search for the step's paths with the learned potential PET-MAD and D3(BJ) (164 atoms): 9,155 s on 16 vCPUs (AMD EPYC).", "r²SCAN+rVV10 search for saddles and their ends in VASP, with the learned potential PET-MAD choosing the steps, 2 runs (164 atoms): 19,414 to 86,461 s each on 32 vCPUs (AMD EPYC, Intel Xeon).", "rev-vdW-DF2 single point in VASP, after a rough start in RPBE, 6 runs (160 to 164 atoms): 260 to 646 s each on 16 vCPUs (AMD EPYC, Intel Xeon).", "RPBE single point in VASP, after a rough start in RPBE, 6 runs (160 to 164 atoms): 218 to 499 s each on 16 vCPUs (AMD EPYC, Intel Xeon).", "HSE06-D3(BJ) single point in VASP, after a rough start in RPBE, 6 runs (160 to 164 atoms): 581 to 2,638 s each on 32 vCPUs (AMD EPYC, Intel Xeon).", "rev-vdW-DF2 single point of a molecule in VASP, after a rough start in RPBE, 3 runs (2 to 4 atoms): 123 to 214 s each on 8 vCPUs (AMD EPYC, Intel Xeon).", "RPBE single point of a molecule in VASP, after a rough start in RPBE, 3 runs (2 to 4 atoms): 62 to 140 s each on 8 vCPUs (AMD EPYC, Intel Xeon).", "HSE06-D3(BJ) single point of a molecule in VASP, after a rough start in RPBE, 3 runs (2 to 4 atoms): 55 to 131 s each on 8 vCPUs (AMD EPYC, Intel Xeon).", "r²SCAN+rVV10 force constants by finite differences in VASP, 5 runs (160 to 164 atoms): 8,593 to 23,011 s each on 32 vCPUs (AMD EPYC).", "r²SCAN+rVV10 force constants by finite differences in VASP, 3 runs (2 to 4 atoms): 963 to 1,890 s each on 8 vCPUs (AMD EPYC, Intel Xeon)."]}